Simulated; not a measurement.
{"formula": "TiTaMnRh", "space_group": "P4mm", "property": "magnetic ground state among collinear orders", "method": {"name": "r²SCAN", "program": "dft", "known_error": "On metals of V to Ni other than oxides and halides in our tests, it told rightly whether a magnet has a net moment or is an antiferromagnet in 82 of 96, made strong magnets' net moments 14% too large on average, and gave moments to 13 of 22 that have no magnetic order. Its competing phases and elements may have used any of our builds. Put on one zero, their energies agreed within 0.13 meV per atom in nine of ten, but about one magnetic run in fifty ended in another state."}, "notes": ["The values leave out spin–orbit coupling."], "values": {"magnetic_order": "none", "kind_of_order_is_decided_in_this_method": true, "net_moment_μB_per_formula_unit": 0.0}, "structure": {"cell": {"a": 3.045, "c": 6.206}, "sites": [["Ti", "1a", 0, 0, 0], ["Ta", "1a", 0, 0, 0.468], ["Mn", "1b", 0.5, 0.5, 0.2306], ["Rh", "1b", 0.5, 0.5, 0.7427]], "relaxed_in": "r²SCAN", "starting_structure": "a calculated one from the Alexandria database"}, "ground_state": {"method": "r²SCAN", "program": "dft", "energy_above_hull_meV_per_atom": 73}, "notes_on_the_results": {"notes": ["No lower state came from starting with parallel or opposed spins."]}}